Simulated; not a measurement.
{"formula": "V3O5F3", "space_group": "Cc", "property": "electric field gradients and quadrupole couplings", "method": {"name": "r²SCAN+U (U = 1 eV on V)", "program": "dft", "known_error": "In our tests on 74 crystals, none a known magnet or with a U, 83 quadrupole couplings lay typically 10% from the measured ones, but small ones can be far off, and in four salts with nearly degenerate d orbitals Fe's Mössbauer splittings were mostly 1.6 to 3 times too large."}, "notes": ["The gradients are for atoms at rest. Vzz is the tensor's principal value of largest size. A coupling is the size of eQVzz/h, for the isotope's tabulated quadrupole moment Q (Stone, IAEA, INDC(NDS)-0833, 2021). A site's number counts its element's sites in the structure's order.", "The gradients are those of the magnetic state, whose order, uneven filling of the orbitals or slight distortion can give a site a gradient or an asymmetry that the structure's symmetry forbids. Where it makes a site's atoms differ, the largest is given. An NQR line leaves out the hyperfine field of that order, which would split it.", "The remaining notes are on the crystal's structure and ground state.", "r²SCAN+U can choose the wrong magnetic order, or give one to a crystal that really has none.", "A U can give moments to a compound with one d electron that really has none, as it does the metal SrVO₃, and VO₂, whose ions really pair."], "caution": "Some of these results are doubtful; see the notes after them.", "structure": {"cell": {"a": 8.929, "b": 11.259, "c": 4.896, "beta": 90.89}, "sites": [["V", "4a", 0, 0.0711, 0], ["V", "4a", 0.0096, 0.4044, 0.5169], ["V", "4a", 0.2591, 0.1656, 0.5048], ["O", "4a", 0.1326, 0.0645, 0.6372], ["O", "4a", 0.1361, 0.3035, 0.6058], ["O", "4a", 0.3872, 0.1706, 0.8126], ["O", "4a", 0.3974, 0.073, 0.3171], ["O", "4a", 0.4019, 0.4527, 0.7761], ["F", "4a", 0.1177, 0.46, 0.2017], ["F", "4a", 0.1458, 0.1793, 0.151], ["F", "4a", 0.3854, 0.3032, 0.35]], "relaxed_in": "r²SCAN+U (U = 1 eV on V)", "starting_structure": "a calculated one from the Materials Project"}, "values": {"sites": {"V1": {"Vzz_1e21_V_per_m2": -4.13, "asymmetry": 0.86, "Vzz_axis": "at 87° to its shortest bond (to O)", "isotope": "51V", "quadrupole_coupling_size_MHz": 5.19, "highest_NQR_line_MHz": 1.02}, "V2": {"Vzz_1e21_V_per_m2": 5.53, "asymmetry": 0.5, "Vzz_axis": "at 54° to its shortest bond (to O)", "isotope": "51V", "quadrupole_coupling_size_MHz": 6.96, "highest_NQR_line_MHz": 1.45}, "V3": {"Vzz_1e21_V_per_m2": 7.01, "asymmetry": 0.31, "Vzz_axis": "at 19° to its shortest bond (to O)", "isotope": "51V", "quadrupole_coupling_size_MHz": 8.82, "highest_NQR_line_MHz": 1.87}, "O1": {"Vzz_1e21_V_per_m2": 2.86, "asymmetry": 0.8, "isotope": "17O", "quadrupole_coupling_size_MHz": 1.77, "highest_NQR_line_MHz": 0.483}, "O2": {"Vzz_1e21_V_per_m2": 3.25, "asymmetry": 0.79, "isotope": "17O", "quadrupole_coupling_size_MHz": 2.01, "highest_NQR_line_MHz": 0.551}, "O3": {"Vzz_1e21_V_per_m2": -3.22, "asymmetry": 0.76, "isotope": "17O", "quadrupole_coupling_size_MHz": 1.99, "highest_NQR_line_MHz": 0.548}, "O4": {"Vzz_1e21_V_per_m2": -4.92, "asymmetry": 0.83, "isotope": "17O", "quadrupole_coupling_size_MHz": 3.04, "highest_NQR_line_MHz": 0.828}, "O5": {"Vzz_1e21_V_per_m2": -1.86, "asymmetry": 0.91, "isotope": "17O", "quadrupole_coupling_size_MHz": 1.15, "highest_NQR_line_MHz": 0.309}, "F1": {"Vzz_1e21_V_per_m2": 8.43, "asymmetry": 0.85}, "F2": {"Vzz_1e21_V_per_m2": 10.0, "asymmetry": 0.52}, "F3": {"Vzz_1e21_V_per_m2": 10.3, "asymmetry": 0.47}}}, "ground_state": {"method": "r²SCAN+U", "program": "dft", "energy_above_hull_meV_per_atom": 60, "magnetic_order": "ferromagnetic", "kind_of_order_is_decided_in_this_method": false}, "notes_on_the_results": {"notes": ["By Löwdin's projections, V1's d orbitals hold 3.15 electrons, and dxy + dx²−y² − (dxz + dyz)/2 − dz² is −0.28, with z along the axis of Vzz; V2's d orbitals hold 3.12 electrons, and dxy + dx²−y² − (dxz + dyz)/2 − dz² is +0.12, with z along the axis of Vzz; V3's d orbitals hold 3.09 electrons, and dxy + dx²−y² − (dxz + dyz)/2 − dz² is +0.49, with z along the axis of Vzz. These counts move charge from anions to cations, so they compare only between sites with like neighbours, and to about 0.03 electron. A positive imbalance makes Vzz more positive, but uneven p orbitals, which aren't counted, often outweigh it.", "Where the asymmetry is near 1, Vzz's sign and axis say little.", "The remaining notes are on the crystal's structure and ground state.", "Another structure of this formula, one from Alexandria in space group Cc too but with its atoms arranged differently, lies 13 meV per atom below the crystal.", "The magnetic order is undecided, since the lowest states are too close to rank with confidence.", "The gap depends on the order: in r²SCAN+U and on the same k-points, another state, with opposed spins and no net moment, has a gap that is 0.15 eV wider.", "The electrons with a U may settle in several states, and this is the lowest that a search found in this cell."]}, "run_times": {"this_property": ["r²SCAN+U single point with electric field gradients (22 atoms, 192 k-points, spin-polarised): 75 s on 16 vCPUs (AMD EPYC).", "r²SCAN+U single point (22 atoms, 192 k-points, spin-polarised): 90 s on 16 vCPUs (AMD EPYC).", "Together these used 44 vCPU-minutes."]}}